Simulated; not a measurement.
{"formula": "Ca4AuGe3", "space_group": "Pmm2", "property": "plasma frequency and Fermi velocity", "method": {"name": "r²SCAN", "program": "The DFT code and BoltzTraP2 26.3.1", "known_error": "In our tests on 28 metals, its plasma frequencies missed the measured ones by 13% in the median and were mostly too high, most of all in the magnets Fe and FeSn, at 1.7 and 2.6 times the measured."}, "notes": ["BoltzTraP2 interpolated the bands from 448 irreducible k-points. The sums over the Fermi surface are at 300 K, without spin–orbit coupling. The plasma frequency is Drude's, unscreened. All electrons are taken to have one mean free path λ, which isn't calculated. Correlations that make electrons heavier are left out."], "values": {"plasma_frequency_eV": 2.37, "rms_fermi_velocity_1e5_m_per_s": 3.04, "resistivity_times_mean_free_path_1e-16_ohm_m2": 32.3, "lowest_plasma_frequency_eV": 1.17, "highest_plasma_frequency_eV": 3.26, "resistivity_times_mean_free_path_along_best_axis_1e-16_ohm_m2": 20.4, "resistivity_times_mean_free_path_along_worst_axis_1e-16_ohm_m2": 71.5}, "structure": {"cell": {"a": 4.038, "b": 4.477, "c": 11.094}, "sites": [["Ca", "1a", 0, 0, 0], ["Ca", "1b", 0, 0.5, 0.4997], ["Ca", "1c", 0.5, 0, 0.7203], ["Ca", "1d", 0.5, 0.5, 0.2204], ["Au", "1a", 0, 0, 0.2812], ["Ge", "1b", 0, 0.5, 0.7867], ["Ge", "1c", 0.5, 0, 0.4408], ["Ge", "1d", 0.5, 0.5, 0.9297]], "relaxed_in": "r²SCAN", "starting_structure": "a calculated one from the Alexandria database"}, "ground_state": {"method": "r²SCAN", "program": "dft", "energy_above_hull_meV_per_atom": 50, "magnetic_order": "none"}, "notes_on_the_results": {"notes": ["The plasma frequency is 3.26 eV along a, 2.21 along b and 1.17 along c, with a root mean square of 2.37. On their own k-mesh, these sums have 0.58 states per eV and atom at the Fermi level.", "The resistivity times λ is 20.4 × 10⁻¹⁶ Ω m² along a, 33.7 along b and 71.5 along c, with a harmonic mean of 32.3."]}, "run_times": {"this_property": ["r²SCAN single point with band energies (8 atoms, 240 k-points, bands at 72 k-points): 37 s on 4 vCPUs (AMD EPYC).", "r²SCAN single point with band energies, 4 runs (8 atoms, 240 k-points): from 13 s (bands at 195 k-points) to 21 s (bands at 320 k-points) on 16 vCPUs (AMD EPYC), summing to 67 s.", "BoltzTraP2, band interpolation and Boltzmann transport, 3 runs (8 atoms, 5 bands): from 5 s (72 irreducible k-points) to 5 s (448 irreducible k-points) on 4 vCPUs (Intel Xeon), summing to 15 s.", "Together these used 21 vCPU-minutes."]}}